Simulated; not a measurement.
{"formula": "Cu3POSe3", "space_group": "Cm", "property": "point defect", "of": {"defect": "Cu vacancy", "site": ["Cu", "4b", 0.1694, 0.282, 0.5932]}, "method": {"name": "HSE06 supercell at one k-point, with the atoms held where r²SCAN left them after a search in PBEsol, and corrected for its size", "program": "VASP 6.6.1, with our DFT code for the band gap and the permittivities, and pydefect 0.10.1 for the correction"}, "notes": ["A shallow level's depth isn't the hybrid's own, since the model takes its mass and permittivity from the study in r²SCAN.", "The remaining notes are on the crystal's structure and ground state.", "r²SCAN binds monovalent Cu in oxides too weakly against divalent Cu and the metal, by about 0.1 eV for each Cu atom in our test against measurement. So it makes Cu₂O unstable against CuO and Cu, though the real one is stable.", "r²SCAN puts Cu's and Ag's filled d levels too high, so such a compound's gap is typically 0.6 to 1.1 eV too narrow, and can close."], "caution": "Some of these results are doubtful; see the notes after them.", "values": {"host_band_gap_eV": 1.27, "stable_charges": [0, -1], "transition_levels": [{"charges": "0/-1", "above_valence_band_eV": 0.06, "below_conduction_band_eV": 1.21, "kind": "shallow acceptor"}]}, "structure": {"cell": {"a": 8.215, "b": 7.454, "c": 6.353, "beta": 129.07}, "sites": [["Cu", "2a", 0, 0, 0], ["Cu", "4b", 0.1694, 0.282, 0.5932], ["P", "2a", 0.6441, 0, 0.1264], ["O", "2a", 0.5835, 0, 0.31], ["Se", "2a", 0.9981, 0, 0.364], ["Se", "4b", 0.0346, 0.264, 0.8372]], "relaxed_in": "r²SCAN", "starting_structure": "a calculated one from the Open Quantum Materials Database"}, "ground_state": {"method": "r²SCAN", "program": "our DFT code", "energy_above_hull_meV_per_atom": 122, "magnetic_order": "none"}, "notes_on_the_results": {"notes": ["Charges from +1 to −1 were calculated, in a supercell of 48 atoms whose images lie 9.9 Å apart. There, at one mean-value k-point, away from Γ, VASP relaxed ten defect structures with PBEsol, and then, with r²SCAN, the best at each charge that the defect held. A relaxation stops, often at its first step in the second functional, once it is predicted to gain under 4 meV more in the first or 8 meV in the second, and that gain is counted. One that runs out of steps may have up to 50 meV left. The size correction (after Kumagai and Oba) uses a static permittivity of 9.6 to 15.2 by axis. Of two sites it is on the one that is lowest at a charge of −1, by 0.17 eV in PBEsol. Its other charges were started only there, and on another site its levels may differ.", "VASP then ran HSE06 on two of the defect's structures and on the perfect cell, with the atoms held. Those are the states that were stable in r²SCAN or might become so, and the hybrid hasn't tested any other charge. The valence-band top is the perfect cell's highest level, moved by r²SCAN's step from its k-point to the true top, and the gap of 1.3 eV is HSE06's by our DFT code.", "As the Fermi level rises through the gap, the defect's charge goes from 0 to −1. (0/−1) is shallow: no deeper state of its hole was found, and a hydrogen-like model with a calculated band mass of 0.61 free-electron masses binds it by roughly 0.06 eV. No positive state was found to be stable in the gap.", "Counting from the valence-band top, the study from r²SCAN's energies, in the same gap, has (0/−1) shallow, about 0.06 eV from the valence-band top by a hydrogen-like model.", "At a charge of −1, its nearest O (at first 2.19 Å away) moves about 0.2 Å outwards, and its 3 nearest Se (at first 2.38 to 2.44 Å away) move about 0.1 Å inwards.", "In HSE06 some of the charge is in a band at a charge of 0, so that state is left out.", "These further numbers aren't settled. A state at a charge of 0 isn't counted, since some of the charge is in a band. If it is counted, then by HSE06's own states, at 0 and −1, (0/−1) lies 0.09 eV inside the valence band. The energy of so spread a hole depends on the cell. At its one k-point, the perfect crystal's highest filled level lies 0.39 eV below the valence-band top, and the hole gains up to 0.14 eV by exchange with itself."], "on_the_method": {"known_error": "This sort of defect wasn't checked systematically, but donors' levels deeper than 0.1 eV were 0.3 eV from measured ones on average, and anion vacancies' 0.5 eV."}}, "run_times": {"this_property": ["Our DFT code, r²SCAN single point (8 atoms, 60 k-points): 7 s on 4 vCPUs (Intel Xeon 6975P-C).", "Our DFT code, HSE06 single point with band energies (8 atoms, 5×5×5 k-mesh, bands at 2 k-points): 2.2 min on 16 vCPUs (AMD EPYC).", "Our DFT code, r²SCAN single point with band energies (8 atoms, 128 k-points, bands at 4 k-points): 18 s on 4 vCPUs (Intel Xeon 6975P-C).", "Our DFT code, r²SCAN DFPT Γ-point phonons, permittivity and Born charges with their ground state (8 atoms, 252 k-points, further k-points of its own for the field's response): 2.5 min on 16 vCPUs (AMD EPYC).", "pydefect, finite-size charge corrections, 10 runs: 2 to 3 s each on 4 vCPUs, summing to 24 s.", "Its runs, timed or not, include those on the perfect crystal, and the semilocal search for the defect's structures."]}}